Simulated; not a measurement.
{"formula": "PbSe", "space_group": "Fm-3m", "property": "the gap and the moments in a hybrid functional", "method": {"name": "a hybrid functional, starting from the crystal as relaxed in r²SCAN+rVV10", "program": "dft", "settings": {"hybrid": "PBE0"}, "run_in": "PBE0", "as_run": ["The DFT code calculated the crystal as relaxed in r²SCAN+rVV10, with no atom moved, in PBE0, which has 25% exact exchange at every range, with the rest of exchange and correlation from PBE."], "in_general": "Bands and any moments are made self-consistent in the hybrid from the ground state's magnetic order, with atoms held and without spin–orbit coupling. The less a crystal screens, the more exact exchange it needs. In our tests against 125 nonmagnetic solids' measured gaps, HSE06 was mostly nearer where PBE0 gave under 5 eV, which averaged 0.5 too wide. PBE0 was nearer above. Beyond 6.5 eV both fell short. The DFT code gives the levels and the moments, and our own scripts find the band edges among them.", "caveats": ["Spin–orbit coupling, which is left out, may narrow or close this gap. In our tests on 186 insulators with lead, pooled over methods from PBE and r²SCAN to hybrids and G₀W₀, it took 0.3 eV off the gap in the median, and up to 1.4."]}, "notes": ["The DFT code calculated the crystal as relaxed in r²SCAN+rVV10, with no atom moved, in PBE0, which has 25% exact exchange at every range, with the rest of exchange and correlation from PBE."], "structure": {"cell": {"a": 6.14}, "sites": [["Pb", "4a", 0, 0, 0], ["Se", "4b", 0.5, 0.5, 0.5]], "relaxed_in": "r²SCAN+rVV10", "starting_structure": "a measured one from the Crystallography Open Database"}, "values": {"band_gap_by_PBE0_in_eV": 1.27}, "notes_on_the_results": {"notes": ["Band gap (PBE0): 1.27 eV, direct, at L. Spin–orbit coupling, which is left out, may narrow or close this gap. In our tests on 186 insulators with lead, pooled over methods from PBE and r²SCAN to hybrids and G₀W₀, it took 0.3 eV off the gap in the median, and up to 1.4. r²SCAN+rVV10's own gap is 0.57 eV, and direct."]}, "run_times": {"this_calculation": ["PBE0 single point (2 atoms, 6×6×6 k-mesh): 4 s on 16 vCPUs (Intel Xeon)."]}}